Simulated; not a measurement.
{"formula": "CaCuP2O7", "space_group": "P2_1/c", "property": "the electronic and static permittivities, Born charges and optical vibrations at Γ", "method": {"name": "the dielectric response, starting from the crystal as relaxed in r²SCAN+U (U = 3 eV on Cu)", "program": "our DFT code", "run_in": "r²SCAN+U, with HSE06's ε∞", "as_run": ["Our DFT code calculated the vibrations at Γ and the Born charges in r²SCAN+U, from the forces and the Berry phases with atoms moved, for the relaxed crystal, in its magnetic order. Perturbation theory here doesn't take that functional with spin, so the electronic permittivity is HSE06's, on the same structure. In our tests HSE06's electronic permittivity was 5% below the measured one in MnO, and 7 to 25% below PBEsol+U's in four oxides."], "by_quantity": ["birefringence: HSE06, on the structure from r²SCAN+U, of the electrons alone, at long wavelengths; in size", "electronic permittivity: HSE06, on the structure from r²SCAN+U", "refractive index: HSE06, on the structure from r²SCAN+U, of the electrons alone, at long wavelengths"], "in_general": "Perturbation theory gives the electronic permittivity and, except in most magnets, the Born charges. Where it can't take the ground state's functional, another stands in. Harmonic vibrations give the ions' part. Against measurements, r²SCAN's electronic permittivity was typically 5% off (HSE06's 2%), at worst 31% high or 66% low, and the top frequency 3%. Across 120 crystals, r²SCAN's static permittivity was typically 4% off below 20, and 21% above. Our DFT code gives the electrons' response and force constants. A repeat uses VASP. Our own scripts take slopes where runs give only forces or Berry phases, impose symmetry and sum rules, find the modes, and apply Gonze and Lee's formulas."}, "notes": ["Our DFT code calculated the vibrations at Γ and the Born charges in r²SCAN+U, from the forces and the Berry phases with atoms moved, for the relaxed crystal, in its magnetic order. Perturbation theory here doesn't take that functional with spin, so the electronic permittivity is HSE06's, on the same structure. In our tests HSE06's electronic permittivity was 5% below the measured one in MnO, and 7 to 25% below PBEsol+U's in four oxides."], "structure": {"cell": {"a": 5.225, "b": 8.044, "c": 13.274, "beta": 111.66}, "sites": [["Ca", "4e", 0.013, 0.179, 0.2245], ["Cu", "4e", 0.3134, 0.6402, 0.6105], ["P", "4e", 0.3267, 0.2017, 0.0154], ["P", "4e", 0.4121, 0.0275, 0.6647], ["O", "4e", 0.1151, 0.1861, 0.9025], ["O", "4e", 0.1802, 0.0434, 0.7064], ["O", "4e", 0.2511, 0.1026, 0.0996], ["O", "4e", 0.3112, 0.1056, 0.5461], ["O", "4e", 0.3286, 0.6225, 0.7657], ["O", "4e", 0.3739, 0.6655, 0.4715], ["O", "4e", 0.4981, 0.6497, 0.1548]], "relaxed_in": "r²SCAN+U (U = 3 eV on Cu)", "starting_structure": "a measured one from the Crystallography Open Database"}, "values": {"electronic_permittivity": "2.83 (in HSE06, on the structure from r²SCAN+U)", "static_permittivity": 7.6, "refractive_index": "1.683 (in HSE06, on the structure from r²SCAN+U)", "birefringence": "0.059 (in HSE06, on the structure from r²SCAN+U)", "lowest_optical_vibration_at_Γ_in_cm⁻¹": "80 (in r²SCAN+U)", "highest_vibration_at_Γ_without_the_longitudinal_shift_in_cm⁻¹": "1200 (in r²SCAN+U)", "highest_vibration_at_Γ_with_the_longitudinal_shift_in_cm⁻¹": 1215}, "notes_on_the_results": {"notes": ["Electronic permittivity ε∞, with the ions held: 2.90 along b, and from 2.70 to 2.89 in the plane of a and c, with a mean of 2.83. Well below the gap and above the vibrations, the mean gives a refractive index of 1.683, and the birefringence is 0.059.", "Born charges in e, as means over directions, with their range over an element's sites: Ca +2.56, Cu +2.12, P +3.61 to +3.65, O −1.82 to −1.64.", "Static permittivity, with the ions free and the cell held: 7.81 along b, and from 7.08 to 8.00 in the plane of a and c, with a mean of 7.63. Of the 4.80 that the ions add to the mean, 1.00 comes from the vibration at 181 cm⁻¹ (kinetic energy 52% Ca, 32% O and 11% Cu). The lowest vibration that adds 0.1 or more is at 116 cm⁻¹ (43% Ca, 42% O and 11% Cu), and adds 0.19. The polar vibrations' mean frequency, weighted by what each adds and taken over inverse squares, is 211 cm⁻¹.", "Optical vibrations at Γ, without the longitudinal shift, run from 80 to 1200 cm⁻¹, and number 129. The lowest one's kinetic energy is 38% O, 24% Cu, 20% Ca and 18% P, and the highest one's 57% O and 43% P. With the field that a long polar wave brings, the highest frequency in any direction is 1215 cm⁻¹.", "For comparison, the crystal was relaxed again and calculated wholly in PBEsol, with a U of 7 eV on Cu. Its volume there is 0.2% smaller. That gives a mean electronic permittivity of 3.25 and a static one of 8.43, with the lowest vibration at 78 cm⁻¹."]}, "run_times": {"this_calculation": ["Our DFT code, r²SCAN+U finite-difference Γ-point phonons with their ground state (44 atoms, 30 k-points, spin-polarised): 2.7 h on 16 vCPUs (AMD EPYC).", "Our DFT code, r²SCAN+U single point with Berry-phase polarisation, 67 runs (44 atoms, 72 k-points, spin-polarised): 3.4 to 16 min each on 16 vCPUs, summing to 8.2 h.", "Our DFT code, HSE06 single point (44 atoms, 12 k-points, spin-polarised): 17 min on 16 vCPUs (Intel Xeon).", "Our DFT code, HSE06 DFPT permittivity and Born charges with their ground state (44 atoms, 12 k-points, spin-polarised): 65 min on 32 vCPUs (Intel Xeon).", "Our DFT code, PBEsol+U single point, 3 runs (44 atoms, spin-polarised): from 12 s (24 k-points) to 36 s (72 k-points) on 16 vCPUs (AMD EPYC), summing to 61 s.", "Our DFT code, PBEsol+U search for the lowest filling of the orbitals (44 atoms, 6 k-points, spin-polarised, light settings): 29 s on 4 vCPUs (AMD EPYC).", "Our DFT code, PBEsol+U relaxation (44 atoms, 24 k-points, spin-polarised, 8 steps): 79 s on 16 vCPUs (AMD EPYC).", "Our DFT code, PBEsol+U single point with band energies, 3 runs (44 atoms, 72 k-points, spin-polarised): from 56 s (bands at 15 k-points) to 74 s (bands at 24 k-points) on 16 vCPUs (AMD EPYC), summing to 3.3 min.", "Our DFT code, PBEsol+U DFPT Γ-point phonons, permittivity and Born charges with their ground state (44 atoms, 30 k-points, 48-point k-mesh for the field's response in a reduced basis, spin-polarised): 1.9 h on 16 vCPUs (AMD EPYC).", "Together these used 247 vCPU-hours."]}}